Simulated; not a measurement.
{"formula": "Rb2S5", "space_group": "P2_12_12_1", "property": "relaxed structure and formation energy", "method": {"name": "r²SCAN+rVV10", "program": "dft"}, "notes": ["The hull is built from a list of measured and predicted phases of these elements, in the same method. Most of those were relaxed by a learned potential and then loosely by DFT, which in a few left the potential's cell as it was.", "A label such as Rb1 counts that element's sites, in the structure's order.", "The formation energy is relative to bcc Rb and orthorhombic S₈.", "The gap in r²SCAN+rVV10 is typically 20 to 30% too narrow, by our tests."], "caution": "Some of these results are doubtful; see the notes after them.", "values": {"formation_energy_eV_per_atom": -0.74, "energy_above_hull_meV_per_atom": 0, "cohesive_energy_eV_per_atom": 3.18, "band_gap_eV": 1.96, "gap_is_direct": false, "least_direct_gap_eV": 2.01, "density_g_per_cm3": 2.83, "volume_Å3_per_atom": 27.77, "magnetic_order": "none", "dimensions_of_bonding": 3, "is_polar": false, "nearest_neighbours_Å": {"S–S": 2.05, "Rb–S": 3.27}, "neighbours": {"Rb1": "10 S at 3.27 to 3.58 Å [1 more S at 4.06 Å]", "Rb2": "10 S at 3.37 to 3.80 Å [1 more S at 3.93 Å]", "S1": "1 S at 2.05 Å and 5 Rb at 3.27 to 3.53 Å", "S2": "2 S at 2.08 and 2.09 Å (108° apart) and 1 Rb at 3.57 Å", "S3 and S5": "2 S at 2.05 to 2.09 Å (111° apart) and 4 Rb at 3.40 to 3.80 Å", "S4": "1 S at 2.05 Å and 6 Rb at 3.38 to 3.66 Å"}, "shortest_distances_of_other_pairs_Å": {"Rb–Rb": 3.95}, "lowest_mixture_of_other_formulas": [{"formula": "RbS3", "space_group": "P-1", "share_of_atoms": 0.762, "formation_energy_eV_per_atom": -0.645, "structure_is_by_analogy": true}, {"formula": "Rb2S3", "space_group": "Cmc2_1", "share_of_atoms": 0.238, "formation_energy_eV_per_atom": -0.976, "structure_is_from": "the Materials Project"}], "energy_above_that_mixture_meV_per_atom": -17}, "measured": ["Measured at an unlisted temperature: a = 6.633 Å, b = 6.837 Å and c = 17.845 Å (Böttcher, Zeitschrift für Kristallographie 150, 65, 1979; COD 8103534). The relaxed volume is 3.9% smaller. In the measured cell, the relaxed fractional coordinates put every atom within 0.13 Å of its measured place.", "Measured: density 2.618 g/cm³ (rhombic, 288 K).", "Measured: density 2.618 g/cm³ (orthorhombic).", "Measured: volume 28.90 Å³/atom (diffraction)."], "structure": {"cell": {"a": 6.55, "b": 6.832, "c": 17.377}, "sites": [["Rb", "4a", 0.0782, 0.2528, 0.1609], ["Rb", "4a", 0.1113, 0.419, 0.5151], ["S", "4a", 0.0499, 0.7564, 0.1574], ["S", "4a", 0.0584, 0.6123, 0.8043], ["S", "4a", 0.071, 0.3705, 0.8771], ["S", "4a", 0.0883, 0.9211, 0.5233], ["S", "4a", 0.2499, 0.8287, 0.8487]], "relaxed_in": "r²SCAN+rVV10", "before_relaxation": {"source": "a calculated one from the Materials Project", "space_group": "P2_12_12_1", "cell": {"a": 6.597, "b": 6.816, "c": 18.666}, "sites": [["Rb", "4a", 0.0825, 0.2099, 0.1756], ["Rb", "4a", 0.1217, 0.4261, 0.5079], ["S", "4a", 0.0432, 0.7064, 0.1499], ["S", "4a", 0.0566, 0.6758, 0.8113], ["S", "4a", 0.069, 0.412, 0.8663], ["S", "4a", 0.0912, 0.9232, 0.54], ["S", "4a", 0.2469, 0.8774, 0.861]]}}, "notes_on_the_results": {"notes": ["DFT reaches this structure both by itself and after a learned potential has taken the relaxation's first steps. No distortion of lower symmetry was looked for, except any that an order of spins or orbitals brings, so the crystal may be unstable against one.", "The crystal's relaxation moved far from the starting structure.", "Learned potentials relaxed some other structures of this formula and put them higher, and DFT didn't calculate them, so one may still be lower.", "No moments survive from a start with parallel spins.", "The band gap is indirect, from the zone-boundary point k = (0, 0.5, 0) to a point near k = (0, 0.19, 0). At their nearest, the two edges' k-points lie 0.29 Å⁻¹ apart. The least direct gap lies at a point near k = (0.08, 0, 0). Here k is in the reciprocal axes of the conventional cell."], "on_the_method": {"known_error": "On compounds with a large volume per atom in our tests, it missed measured formation enthalpies by 0.06 eV per atom and volumes by 1.7% on average. Its competing phases and elements may have used any of our builds. Put on one zero, their energies agreed within 0.13 meV per atom in nine of ten, but about one magnetic run in fifty ended in another state."}}, "run_times": {"relaxation_and_ground_state": ["The learned potential PET-MAD, first guess at the structure, which DFT may not use (28 atoms): 21 s on 4 vCPUs (AMD EPYC).", "r²SCAN+rVV10 single point, 3 runs (28 atoms): from 8 s (12 k-points, spin-polarised) to 16 s (60 k-points) on 16 vCPUs (AMD EPYC), summing to 38 s.", "r²SCAN+rVV10 relaxation, 3 runs (28 atoms, 12 k-points): from 12 s (2 steps) to 19 s (7 steps) on 16 vCPUs (AMD EPYC), summing to 49 s.", "r²SCAN+rVV10 single point with band energies, 3 runs (28 atoms, 12 k-points): from 11 s (bands at 8 k-points) to 27 s (bands at 33 k-points) on 16 vCPUs (AMD EPYC), summing to 63 s.", "Together these used 41 vCPU-minutes."]}}